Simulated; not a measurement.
{"formula": "Ba2CaB6O12", "space_group": "R-3", "property": "quasiparticle band gap", "method": {"name": "G₀W₀ from r²SCAN, without phonons or spin–orbit coupling, but for the values that name the coupling", "program": "dft", "known_error": "In our tests on 11 crystals to which it gave over 7 eV, G₀W₀ from r²SCAN missed the measured band gap by 0.45 eV on average and by up to 0.9, and was too wide in all five oxides and too narrow in three of four fluorides."}, "notes": ["For the gap with spin–orbit coupling, each band edge is moved as the coupling moves it in r²SCAN.", "Excitons absorb light below this gap: by some tens of meV in a covalent semiconductor, by up to several tenths of an eV in an oxide, and by 1 to 4 eV where molecular ions or separate groups, such as NO₂⁻ or VO₄³⁻, hold them.", "The DFT code gives the quasiparticle levels, and our own scripts extrapolate them in plane waves and k-points and interpolate them onto a denser mesh of k-points.", "Coordinates of k are in the reciprocal axes of the conventional cell."], "values": {"band_gap_eV": 8.17, "gap_type": "indirect", "valence_top_at": "near k = (0.64, −0.37, 0.21)", "conduction_bottom_at": "Γ", "least_direct_gap_eV": 8.5, "least_direct_gap_at": "Γ", "numerical_error_eV": 0.1, "quasiparticle_weight_at_valence_top": 0.8, "quasiparticle_weight_at_conduction_bottom": 0.87, "gap_between_the_same_states_in_r²SCAN_eV": 5.71, "gap_between_the_same_states_with_bare_exchange_eV": 15.3, "band_gap_with_spin_orbit_eV": 8.17, "least_direct_gap_with_spin_orbit_eV": 8.5}, "measured": ["Measured: optical gap 6.97 eV (single crystal, UV transmission cutoff)."], "structure": {"cell": {"a": 7.174, "c": 17.61}, "sites": [["Ba", "6c", 0, 0, 0.2084], ["Ca", "3a", 0, 0, 0], ["B", "18f", 0.0462, 0.218, 0.5839], ["O", "18f", 0.0009, 0.25, 0.9131], ["O", "18f", 0.0442, 0.2104, 0.4142]], "relaxed_in": "r²SCAN", "starting_structure": "a measured one from the Crystallography Open Database"}, "ground_state": {"method": "r²SCAN", "program": "dft", "energy_above_hull_meV_per_atom": 0, "band_gap_eV": 5.71, "magnetic_order": "none"}, "notes_on_the_results": {"notes": ["On 16 k-points, with the screening and the empty bands cut off at 100 eV, G₀W₀'s gap is an unconverged 7.51 eV. Extrapolating the mesh, from 8 and 16 points, changes that by −0.01 eV. Extrapolating the basis, by runs with harder PAW files and cutoffs of up to 260 eV on a coarser mesh, and by a remainder that is fitted to higher cutoffs in small cells, changes it by +0.67 eV. An edge lies between the mesh's points, where the correction is interpolated. The numerical error is about ±0.10 eV, mostly from the basis.", "Leaving out phonons usually makes so wide a gap wider than the real one, but G₀W₀ itself can fall short here, and the two errors then partly cancel: against measured gaps with the phonons' narrowing removed, G₀W₀ from r²SCAN was 0.3 eV too narrow in MgO and 0.9 in LiF.", "Spin–orbit coupling changes r²SCAN's gap by under 0.02 eV."]}, "run_times": {"this_property": ["G₀W₀@r²SCAN quasiparticle energies with their ground state, 5 runs (21 atoms): from 12 s (4 k-points, 654 bands, 100 eV screening cutoff) to 45 s (4 k-points, 1,319 bands, 165 eV screening cutoff) on 4 vCPUs (AMD EPYC), summing to 2.1 min.", "G₀W₀@r²SCAN quasiparticle energies with their ground state (21 atoms, 4 k-points, 2,550 bands, 260 eV screening cutoff): 41 s on 16 vCPUs (AMD EPYC).", "r²SCAN single point with band energies, 2 runs (21 atoms, 50 k-points, bands at 2 k-points): 9 s each on 4 vCPUs (AMD EPYC).", "r²SCAN+SOC single point with band energies (21 atoms, 50 k-points, with a search for the band edges over many further k-points): 25 s on 16 vCPUs (AMD EPYC).", "Together these used 27 vCPU-minutes."]}}